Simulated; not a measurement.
{"formula": "KTlZnF6", "space_group": "P-31c", "property": "band gap", "method": {"name": "HSE06, without phonons or spin–orbit coupling, but for the values that name the coupling", "program": "dft"}, "notes": ["HSE06's band edges were sought on its k-mesh, at points where the ground state's bands lie at or near their edges, and where its own levels pointed to a narrower gap. So a place that symmetry doesn't fix is usually taken from those bands, and is only rough.", "The change that spin–orbit coupling makes to the gap is from HSE06 made self-consistent with it.", "Coordinates of k are in the reciprocal axes of the conventional cell."], "structure": {"cell": {"a": 5.63, "c": 11.125}, "sites": [["K", "2b", 0, 0, 0], ["Tl", "2c", "1/3", "2/3", 0.25], ["Zn", "2d", "2/3", "1/3", 0.25], ["F", "12i", 0.0187, 0.3818, 0.6483]], "relaxed_in": "r²SCAN", "starting_structure": "a calculated one from the Alexandria database"}, "values": {"band_gap_eV": 5.14, "gap_type": "indirect", "valence_top_at": "near k = (0.66, −0.33, 0.38)", "conduction_bottom_at": "Γ", "least_direct_gap_eV": 5.22, "least_direct_gap_at": "Γ", "band_gap_with_spin_orbit_eV": 5.14, "least_direct_gap_with_spin_orbit_eV": 5.22}, "ground_state": {"method": "r²SCAN", "program": "dft", "energy_above_hull_meV_per_atom": 37, "band_gap_eV": 3.48, "band_gap_with_spin_orbit_eV": 3.49, "magnetic_order": "none"}, "notes_on_the_results": {"on_the_method": {"known_error": "In our tests on ten ionic halides to which it gave 4 to 6 eV, HSE06 was 1.1 to 2.6 eV narrower than the measured band gap."}}, "run_times": {"this_property": ["HSE06 single point with band energies, 2 runs (18 atoms, bands at 1 k-point): 10 s (18 k-points) and 14 s (32 k-points) on 16 vCPUs (AMD EPYC).", "HSE06+SOC single point with band energies (18 atoms, 18 k-points, bands at 1 k-point): 92 s on 32 vCPUs (Intel Xeon).", "Together these used 55 vCPU-minutes."]}}